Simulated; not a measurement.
{"formula": "ZnAl2O4", "space_group": "Fd-3m", "property": "the band gap in the modified Becke–Johnson potential, a semilocal stand-in for a hybrid", "method": {"name": "the mBJ potential, starting from the crystal as relaxed in r²SCAN", "program": "VASP 6.6.1", "run_in": "mBJ", "in_general": "Tran and Blaha's potential (2009) is made for gaps. It is self-consistent on the ground state's structure and magnetic order, without spin–orbit coupling. In our tests against measured gaps, it erred by 0.2 eV without bias for 29 common s–p semiconductors, where r²SCAN was 0.55 too low. mBJ averaged 0.7 too low for wide-gap insulators, 0.4 for empty d shells and 1.3 for copper(I). Open d shells can be far off. VASP gives the potential and its levels, and our own scripts find the band edges.", "caveats": ["The authors of mBJ fitted its two parameters to the measured band gaps of 23 solids, and this crystal may have been among them."]}, "structure": {"origin_choice": 2, "cell": {"a": 8.079}, "sites": [["Zn", "8a", 0.125, 0.125, 0.125], ["Al", "16d", 0.5, 0.5, 0.5], ["O", "32e", 0.2641, 0.2641, 0.2641]], "relaxed_in": "r²SCAN", "starting_structure": "a measured one from the Crystallography Open Database"}, "values": {"band_gap_in_mBJ_in_eV": 5.96, "excess_of_the_least_direct_gap_over_the_band_gap_in_mBJ_in_eV": 0}, "notes_on_the_results": {"notes": ["Band gap in mBJ, by VASP, on the structure that r²SCAN gave: 5.96 eV, direct, at Γ.", "The potential's strength c, which follows from the cell's mean of |∇ρ|/ρ, is 1.42. Becke and Johnson's own potential has c = 1.", "Band gap in r²SCAN itself, by our DFT code in the ground state: 4.77 eV, direct, at Γ."]}, "run_times": {"this_calculation": ["VASP, mBJ ground state and band-edge search (14 atoms, 4×4×4 k-mesh): 1.8 min on 16 vCPUs (AMD EPYC)."]}}